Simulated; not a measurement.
{"formula": "Er2RhSi3", "space_group": "P6_3/mmc", "property": "vacancy", "of": {"defect": "Si vacancy", "charge": 0}, "method": {"name": "r²SCAN supercell, relaxed in a fixed cell", "program": "our DFT code", "known_error": "In 25 pure metals the vacancy's energy was 0.3 eV from the measured one on average and up to 1.1 eV off; no alloy or metallic compound was checked, and of magnetic compounds only two oxides, whose O vacancies were 0.3 and 0.9 eV too high."}, "notes": ["It is in a supercell of 72 atoms that repeats every 11.2 Å.", "The 4f electrons of Er are held in the core, so their moments are left out, and their number can't change beside a vacancy.", "In the compound the chemical potential of Si is at most its element's, and wherever it is lower, the vacancy costs less by as much.", "The remaining notes are on the crystal's structure and ground state.", "Er is calculated as trivalent, with its 4f electrons held in the core, so their moment and levels are left out. Its PAW file is pslibrary's, regenerated with an added f projector that was set by agreement with VASP."], "values": {"formation_energy_with_its_atom_put_in_its_element_eV": 2.62, "the_same_with_no_atom_moved_eV": 2.72, "element_as": "Si (space group Fd-3m)", "change_of_net_moment_without_4f_moments_muB": 0.0}, "structure": {"cell": {"a": 8.1, "c": 7.794}, "sites": [["Er", "2b", 0, 0, 0.25], ["Er", "6h", 0.4917, 0.9834, 0.25], ["Rh", "4f", "1/3", "2/3", 0.5321], ["Si", "12k", 0.167, 0.334, 0.5005]], "relaxed_in": "r²SCAN", "starting_structure": "a measured one from the Crystallography Open Database"}, "ground_state": {"method": "r²SCAN", "program": "our DFT code", "energy_above_hull_meV_per_atom": 0, "magnetic_order_without_4f_moments": "none"}, "notes_on_the_results": {"notes": ["Relaxing moves the nearest atoms: 2 Si by 0.09 Å inwards; 1 Rh by 0.05 Å outwards.", "A learned potential (PET-OMat) gave DFT its first guess, and found no other low minimum by pushing the atoms around this vacancy."]}, "run_times": {"this_property": ["The learned potential PET-OMat, relaxations of a supercell with a vacancy (71 atoms, 1 defect position): 31 s on 16 vCPUs (Intel Xeon).", "Our DFT code, r²SCAN relaxation in a fixed cell, 2 runs (3×3×3 k-mesh): 83 s (72 atoms, 4 steps) and 2.0 min (71 atoms, 6 steps) on 16 vCPUs (AMD EPYC).", "Our DFT code, r²SCAN single point, 5 runs: from 20 s (24 atoms, 375 k-points) to 5.0 min (71 atoms, 5×5×5 k-mesh) on 16 vCPUs (AMD EPYC), summing to 12 min.", "Our DFT code, r²SCAN single point (24 atoms, 81 k-points): 19 s on 4 vCPUs (AMD EPYC).", "Together these used 4.2 vCPU-hours.", "Its runs, timed or not, include those on the perfect crystal, but not any shared ones behind its element's energy."]}}